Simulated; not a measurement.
{"formula": "LiMnI3", "space_group": "C2/m", "property": "altermagnetism and spin splitting", "method": {"name": "r²SCAN+U+rVV10 (U = 1.7 eV on Mn)", "program": "dft", "known_error": "Its classing of a given order agreed with a second analysis for all 137 antiferromagnets in our tests, so it is as sure as the calculated order and structure."}, "notes": ["The values leave out spin–orbit coupling.", "The remaining notes are on the crystal's structure and ground state.", "In our tests on five chlorides and bromides, the gap in r²SCAN with a U was up to 1.5 eV too narrow.", "With spin–orbit coupling a gap in r²SCAN+U+rVV10 is usually too narrow, so it needn't be nearer the real one than the gap without.", "r²SCAN+U+rVV10 can choose the wrong magnetic order, or give one to a crystal that really has none."], "caution": "The crystal's structure or ground state is in some doubt; see the notes after the results.", "structure": {"cell": {"a": 14.365, "b": 4.244, "c": 11.708, "beta": 94.16}, "sites": [["Li", "4i", 0.1546, 0, 0.3985], ["Mn", "4i", 0.4267, 0, 0.2064], ["I", "4i", 0.1345, 0, 0.9226], ["I", "4i", 0.354, 0, 0.4166], ["I", "4i", 0.3853, 0, 0.7594]], "relaxed_in": "r²SCAN+U+rVV10 (U = 1.7 eV on Mn)", "starting_structure": "a calculated one from the Alexandria database"}, "values": {"is_altermagnet": false, "largest_spin_moment_within_a_sphere_μB": 4.5}, "ground_state": {"method": "r²SCAN+U+rVV10", "program": "dft", "energy_above_hull_meV_per_atom": 57, "magnetic_order": "antiferromagnetic"}, "notes_on_the_results": {"notes": ["In the calculated order, spins are opposed in all of the Mn–Mn pairs at 4.24 Å and in all at 5.41 Å. The real crystal's pattern can be another.", "It isn't an altermagnet, since a translation takes one spin's atoms to the other's, which makes the two spins' bands the same at every k-point. None of the orders that were searched is one.", "The remaining notes are on the crystal's structure and ground state.", "Learned potentials relaxed some other structures of this formula and put them higher, and DFT didn't calculate them, so one may still be lower.", "The ground state's band edges weren't searched for again with spin–orbit coupling, so its gap with that may be too wide."]}}